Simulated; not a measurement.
{"formula": "Ta4AlGe", "space_group": "P4/mcc", "property": "Bader charges", "method": {"name": "r²SCAN, with Bader's analysis of the density", "program": "our DFT code", "known_error": "In our tests on over 100 crystals, our DFT code's and VASP's mean charges of an element differed by 0.01 e in the median, and by about 0.3 e at most, in perchlorates, where our DFT code's match a calculation with all the electrons."}, "notes": ["A Bader charge is not an oxidation state: in a salt it's usually smaller, and in an alloy it also counts how the atoms share the space.", "Our own script averages the atoms' charges, and gives any maximum of the density on a bond between two like atoms of a non-metal or metalloid to those atoms.", "Electrons between the atoms, as in an electride, count as an atom's unless the density has a maximum there.", "The values leave out spin–orbit coupling."], "structure": {"cell": {"a": 6.271, "c": 5.156}, "sites": [["Ta", "8m", 0.1607, 0.3436, 0], ["Al", "2a", 0, 0, 0.25], ["Ge", "2c", 0.5, 0.5, 0.25]], "relaxed_in": "r²SCAN", "starting_structure": "a calculated one from the Alexandria database"}, "values": {"mean_charges_e": {"Ta": 0.43, "Al": -0.37, "Ge": -1.36}, "mean_basin_volumes_Å3": {"Ta": 17.6, "Al": 13.7, "Ge": 17.1}}, "ground_state": {"method": "r²SCAN", "program": "our DFT code", "energy_above_hull_meV_per_atom": 69, "magnetic_order": "none"}, "run_times": {"this_property": ["Our DFT code, r²SCAN single point with Bader charges (12 atoms, 432 k-points): 97 s on 4 vCPUs (Intel Xeon)."]}}